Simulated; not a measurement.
{"formula": "La5As4Te", "space_group": "C2/m", "property": "electric field gradients and quadrupole couplings", "method": {"name": "r²SCAN+rVV10", "program": "dft", "known_error": "In our tests on 74 crystals, 83 quadrupole couplings of various elements lay typically 10% from the measured ones, and within 25% four times in five, though small ones can be far off."}, "notes": ["The gradients are for atoms at rest. Vzz is the tensor's principal value of largest size. A coupling is the size of eQVzz/h, for the isotope's tabulated quadrupole moment Q (Stone, IAEA, INDC(NDS)-0833, 2021). A site's number counts its element's sites in the structure's order.", "Spin–orbit coupling is left out, which can move the gradients at and beside Te. In our tests it moved some heavy elements' by next to nothing, and Bi's in Bi₂Se₃ by over half.", "At La1, La2, La3 and Te, a coarser mesh of k-points may change the gradient by up to a quarter, or by 0.04 × 10²¹ V/m² where it is small."], "values": {"sites": {"La1": {"Vzz_1e21_V_per_m2": 0.89, "asymmetry": 0.22, "isotope": "139La", "quadrupole_coupling_size_MHz": 4.45, "highest_NQR_line_MHz": 0.949}, "La2": {"Vzz_1e21_V_per_m2": 2.46, "asymmetry": 0.09, "isotope": "139La", "quadrupole_coupling_size_MHz": 12.3, "highest_NQR_line_MHz": 2.62}, "La3": {"Vzz_1e21_V_per_m2": -2.76, "asymmetry": 0.3, "isotope": "139La", "quadrupole_coupling_size_MHz": 13.7, "highest_NQR_line_MHz": 2.92}, "As1": {"Vzz_1e21_V_per_m2": 1.42, "asymmetry": 0.49, "Vzz_axis": "towards a neighbouring La", "isotope": "75As", "quadrupole_coupling_size_MHz": 10.6, "highest_NQR_line_MHz": 5.53}, "As2": {"Vzz_1e21_V_per_m2": -0.97, "asymmetry": 0.39, "Vzz_axis": "towards a neighbouring La", "isotope": "75As", "quadrupole_coupling_size_MHz": 7.3, "highest_NQR_line_MHz": 3.74}, "Te": {"Vzz_1e21_V_per_m2": -1.83, "asymmetry": 0.01}}}, "structure": {"cell": {"a": 14.628, "b": 4.395, "c": 10.812, "beta": 119.63}, "sites": [["La", "2a", 0, 0, 0], ["La", "4i", 0.2052, 0, 0.8121], ["La", "4i", 0.3923, 0, 0.6093], ["As", "4i", 0.2031, 0, 0.2983], ["As", "4i", 0.4026, 0, 0.1031], ["Te", "2c", 0, 0, 0.5]], "relaxed_in": "r²SCAN+rVV10", "starting_structure": "a guess, made by putting other elements into another crystal's structure, and relaxing or resizing it with learned potentials"}, "ground_state": {"method": "r²SCAN+rVV10", "program": "dft", "energy_above_hull_meV_per_atom": 0, "magnetic_order": "none"}, "notes_on_the_results": {"notes": ["By Löwdin's projections, As1's p orbital along the axis of Vzz holds 1.33 electrons, and the two across it 1.33 each on average; As2's p orbital along the axis of Vzz holds 1.33 electrons, and the two across it 1.33 each on average. These counts move charge from anions to cations, so they compare only between sites with like neighbours, and to about 0.03 electron. In our tests an imbalance of under 0.2 electron followed the gradient poorly."]}, "run_times": {"this_property": ["r²SCAN+rVV10 single point with electric field gradients, 2 runs (10 atoms): 23 s (735 k-points) and 43 s (1,440 k-points) on 16 vCPUs (AMD EPYC).", "r²SCAN+rVV10 single point (10 atoms, 300 k-points): 26 s on 16 vCPUs (AMD EPYC).", "Together these used 25 vCPU-minutes."]}}